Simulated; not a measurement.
{"formula": "CsYCdSe3", "space_group": "Cmcm", "property": "the gap and the moments in HISS, a hybrid with two range separations", "method": {"name": "a middle-range hybrid, starting from the crystal as relaxed in r²SCAN+rVV10", "program": "dft", "run_in": "HISS", "in_general": "HISS has exact exchange only at middle range (Lucero et al., 2012). Spin–orbit coupling and zero-point motion are left out. Allowing for those, in our tests it usually beat HSE06 in main-group semiconductors above 1.5 eV (tetrahedral ones mostly within 0.3), copper and silver halides, and wide-gap ionic crystals, though there it stays too narrow. Narrower gaps were too wide, and transition-metal oxides' by up to 3 eV. The DFT code gives the levels and the moments, and our own scripts find the band edges among them.", "caveats": ["The authors of HISS fitted its three parameters partly to the band gaps of a small set of solids, and this crystal may have been among them."]}, "notes": ["The DFT code calculated the crystal as relaxed in r²SCAN+rVV10, with no atom moved, in HISS, which has exact exchange only at middle range, on PBE: at most 36%, where two electrons are 0.8 Å apart, and none where they meet or are far apart."], "values": {"band_gap_by_HISS_in_eV": 3.54, "excess_of_the_least_direct_gap_over_the_band_gap_by_HISS_in_eV": 0.02}, "structure": {"cell": {"a": 4.247, "b": 15.82, "c": 11.094}, "sites": [["Cs", "4c", 0, 0.2571, 0.25], ["Y", "4a", 0, 0, 0], ["Cd", "4c", 0, 0.5431, 0.25], ["Se", "4c", 0, 0.9407, 0.25], ["Se", "8f", 0, 0.379, 0.5444]], "relaxed_in": "r²SCAN+rVV10", "starting_structure": "a measured one from the Crystallography Open Database"}, "notes_on_the_results": {"notes": ["Band gap (HISS): 3.54 eV, indirect, from Γ to the zone-boundary point k = (0, 1, 0). The least direct gap is 3.55 eV, at Γ. r²SCAN+rVV10's own gap is 2.66 eV, and its least direct gap is 2.68 eV. Here k is in the reciprocal axes of the conventional cell."]}, "run_times": {"this_calculation": ["HISS single point with band energies (12 atoms, 24 k-points, bands at 3 k-points): 2.8 min on 16 vCPUs (AMD EPYC)."]}}